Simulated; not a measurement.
{"molecule": "GaCl2(dmp)", "what": "The cross section and rate for the ionisation of dichloro(3-dimethylaminopropyl)gallium by electrons, with its polarisability, in the gas", "formula": "C5H12Cl2GaN", "ligands": {"dmp": "3-dimethylaminopropyl"}, "about": "Each species is calculated as one molecule in vacuum, in its lowest form found. Molecules are chosen to fill series, and some have never been made.", "series": ["The ions of MCl2(dmp), in the gas", "The ions of GaCl2X, in the gas"], "method": {"structure": "The lowest form found of the neutral, a singlet, from starts that the learned potential OrbMol-v2 proposed. It was relaxed in ωB97X-D3(BJ), in PySCF.", "cross_section": "The binary-encounter-Bethe (BEB) model of Kim and Rudd (Phys. Rev. A 50, 3954), a formula with no fitted constant, on the binding and kinetic energies of Hartree–Fock orbitals from PySCF 2.15.1. Those are in def2-TZVP. The level with the largest share (98%) of the orbital that ωB97X-D3(BJ)'s ion lacks is moved to ωB97M-V's vertical ionisation energy, as is any that lies above that, and the others keep Hartree–Fock's energies, which are often too deep. The rates depend strongly on those levels, so they're rougher than the peak. It's the total over all the ions that a collision gives, but leaves out excitation followed by autoionisation. Orbitals of like energies are listed together. Atoms beyond Ne have that basis uncontracted, and SBKJC core potentials, after Huo and Kim (Chem. Phys. Lett. 319, 576). Ionisation from those cores is left out.", "on_G₀W₀'s_levels": "The same sum, on ωB97X-D3(BJ)'s orbitals in that basis, with their binding energies from PySCF's G₀W₀ (density-fitted, by analytic continuation), and with no level moved. Each estimates a band of the photoelectron spectrum, without spin–orbit coupling, though beyond about 20 eV a real band often breaks up into satellites. Levels that DFT puts deeper than 40 eV only keep DFT's energies, and are marked so. A level's make-up is Löwdin's, in the free atoms' orbitals.", "dipole_and_polarisability": "ωB97M-V without its VV10 term, in PySCF, with all electrons in x2c-TZVPPall and diffuse functions. The polarisability is the electronic part alone, from the dipole in small static fields."}, "checks_against_measurements": ["On 13 measured peak cross sections of main-group molecules (etchants, CO2 and halides of Si, Ga, Ge and Sn), BEB on Hartree–Fock's levels is off by a mean of 1.54 Å² (20.6%), and it misses the limits that were set beforehand (20% in values, 50% in their differences, and 85% of those with the right sign). Its mean signed error is -9.8%, and its largest is 3.71 Å². Its differences between related molecules are 38% off, and 10 of the 11 that are clearly not zero have the right sign. On those 13, BEB on G₀W₀'s levels is off by 22.7%, and misses the limits too. On 7 more (alcohols, oxides of nitrogen and C2H2), which are too few to judge, the two are off by 12.5% and 20.6%, or 16.1% and 19.5% with a rough value for SiMe4.", "The rates, and the cross sections away from the peak, aren't checked.", "On 240 measured photoelectron bands up to 20 eV, of 50 small closed-shell molecules with no metal (matched in order), G₀W₀ is off by a mean of 0.24 eV (1.6%) and at most 1.0 eV, which passes the limit of 3% that was set beforehand. On 58 measured first bands of closed shells, many with heavy atoms, G₀W₀ is off by a mean of 0.15 eV (1.3%) and at most 0.5 eV, which passes the limit of 3% that was set beforehand. Radicals' aren't checked.", "On 16 measured polarisabilities (of hydrides, halides, three metallocenes and OsO4), ωB97M-V is off by a mean of 0.31 Å³ (3.6%), which passes the limit of 6% that was set beforehand, as do its trends. It had no case like this one, so this counts as unchecked."], "vertical_ionisation_energy_eV": {"ωB97M-V": 9.55, "PBE0-D3(BJ)": 9.21, "r²SCAN-D4": 8.97, "B2GP-PLYP-D3(BJ)": 9.48}, "Hartree–Fock_orbitals_[binding_eV,kinetic_eV,electrons]": [[10.4, 36.0, 2, "moved to the ionisation energy"], [11.3, 25.1, 2], [11.6, 24.4, 2], [11.7, 30.7, 2], [12.3, 24.2, 2], [12.6, 30.7, 4], [13.4, 29.4, 2], [13.7, 34.9, 2], [14.5, 36.2, 2], [15.0, 31.4, 4], [15.4, 25.7, 2], [16.1, 27.9, 4], [17.0, 27.5, 2], [17.9, 32.9, 2], [18.8, 29.4, 2], [19.4, 28.2, 2], [21.8, 36.3, 2], [23.8, 37.7, 2], [25.9, 39.5, 2], [27.0, 37.5, 2], [27.9, 32.6, 2], [28.4, 25.8, 2], [29.1, 41.8, 2], [32.2, 341.8, 10], [35.2, 51.1, 2], [123.3, 166.7, 6], [179.2, 88.5, 2], [306.5, 435.9, 10], [425.4, 601.9, 2]], "BEB_cross_section_Å²": {"10 eV": 0.0605, "12 eV": 0.484, "15 eV": 2.65, "20 eV": 7.65, "30 eV": 15.2, "50 eV": 21.7, "70 eV": 23.2, "100 eV": 22.7, "200 eV": 18.2, "500 eV": 10.8, "1000 eV": 6.65}, "its_peak": {"eV": 76, "Å²": 23.2}, "BEB_rate_coefficient_for_Maxwellian_electrons_m³_per_s": {"kT = 2 eV": {"value": 4.1e-16, "with_the_methods'_highest_and_lowest_ionisation_energies": [4.1e-16, 4.8e-16]}, "kT = 3 eV": {"value": 3.7e-15, "with_the_methods'_highest_and_lowest_ionisation_energies": [3.7e-15, 4.1e-15]}, "kT = 5 eV": {"value": 2.7e-14, "with_the_methods'_highest_and_lowest_ionisation_energies": [2.7e-14, 2.8e-14]}, "kT = 10 eV": {"value": 1.5e-13, "with_the_methods'_highest_and_lowest_ionisation_energies": [1.5e-13, 1.5e-13]}}, "on_G₀W₀'s_levels": {"G₀W₀_levels_[binding_eV,kinetic_eV,electrons,make-up]": [[9.7, 38.4, 2, "44% C 2p, 34% Cl 3p"], [10.6, 25.9, 2, "98% Cl 3p"], [10.8, 25.3, 2, "98% Cl 3p"], [10.8, 33.5, 2, "73% Cl 3p"], [11.4, 25.3, 2, "65% Cl 3p"], [11.7, 31.8, 4, "58% Cl 3p"], [12.6, 29.8, 2, "45% C 2p, 35% H 1s"], [12.8, 35.6, 2, "75% C 2p"], [13.6, 37.0, 2, "53% C 2p, 21% H 1s"], [14.1, 32.1, 4, "56% C 2p, 34% H 1s"], [14.4, 26.4, 2, "33% Cl 3p, 27% C 2p"], [15.1, 28.6, 4, "60% C 2p, 30% H 1s"], [15.8, 28.5, 2, "62% C 2p, 28% H 1s"], [16.6, 34.2, 2, "48% C 2p, 22% N 2p"], [17.6, 29.6, 4, "50% C 2p, 21% N 2p"], [19.6, 38.6, 2, "32% H 1s, 28% C 2p"], [21.2, 40.0, 2, "30% C 2s, 29% H 1s"], [22.8, 47.4, 2, "45% C 2s, 24% H 1s"], [23.7, 60.9, 2, "33% C 2s, 21% H 1s"], [23.7, 94.4, 2, "44% Cl 3s, 20% Ga 3d"], [24.0, 119.4, 2, "57% Cl 3s, 29% Ga 3d"], [25.4, 246.3, 2, "65% Ga 3d"], [25.8, 182.0, 2, "48% Ga 3d, 24% C 2s"], [25.9, 231.3, 4, "66% Ga 3d"], [25.9, 340.1, 4, "96% Ga 3d"], [29.9, 47.7, 2, "43% N 2s, 25% C 2s"], [105.3, 165.6, 6, "100% Ga 3p", "DFT's"], [156.1, 87.9, 2, "99% Ga 3s", "DFT's"], [280.5, 435.5, 10, "99% C 1s", "DFT's"], [394.3, 601.4, 2, "100% N 1s", "DFT's"]], "BEB_cross_section_Å²": {"10 eV": 0.0309, "12 eV": 0.846, "15 eV": 3.72, "20 eV": 9.54, "30 eV": 17.8, "50 eV": 24.5, "70 eV": 25.8, "100 eV": 25.1, "200 eV": 20.0, "500 eV": 12.0, "1000 eV": 7.35}, "its_peak": {"eV": 73, "Å²": 25.8}, "BEB_rate_coefficient_for_Maxwellian_electrons_m³_per_s": {"kT = 2 eV": 5.6e-16, "kT = 3 eV": 5e-15, "kT = 5 eV": 3.4e-14, "kT = 10 eV": 1.8e-13}, "agreement": "Its first level, at 9.74 eV, is 2% above ωB97M-V's vertical ionisation energy. Its peak is 11% above that on Hartree–Fock's levels, and its rate at kT = 3 eV is 32% above theirs."}, "in_ωB97M-V": {"dipole_moment_D": 6.32, "mean_polarisability_Å³": 18.1}, "atoms_in_ωB97X-D3(BJ)_Å": "Ga 0.000 0.000 0.000; Cl -1.233 -1.783 0.151; Cl 0.794 0.244 -2.016; C -0.300 1.641 1.051; C 0.796 1.637 2.132; C 2.051 0.908 1.640; N 1.712 -0.450 1.134; C 2.825 -1.025 0.358; C 1.353 -1.360 2.239; H -0.178 2.502 0.375; H -1.305 1.704 1.490; H 0.428 1.154 3.051; H 1.093 2.656 2.429; H 2.824 0.826 2.425; H 2.486 1.458 0.791; H 2.511 -1.990 -0.062; H 3.080 -0.354 -0.471; H 3.706 -1.175 1.005; H 2.192 -1.443 2.951; H 1.113 -2.348 1.828; H 0.464 -0.992 2.765", "run_times": ["ωB97X-D3(BJ) relaxations of a neutral species, with its vibrations, and its single points in four functionals and with spin–orbit coupling, and its ions at that structure, its Hartree–Fock orbitals and its dipole in small fields, in PySCF (21 atoms): 1,374 s on 8 vCPUs (AMD EPYC).", "ωB97X-D3(BJ) single points of a neutral and its cation, with the neutral's Hartree–Fock orbitals and G0W0 levels, in PySCF (21 atoms): 416 s on 8 vCPUs (AMD EPYC)."]}